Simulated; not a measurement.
{"material": "amorphous SiO₂/largely crystalline HfO₂ with an oxide layer of 75% Mo and 25% Ge", "family": "dipole layers between amorphous silica and largely crystalline hafnia", "design": {"dopant": "Ge", "codopant": "Mo", "share": 75}, "added_cations_1e14_per_cm2": {"Ge": 1.81, "Mo": 5.44}, "method": "Learned potentials made this structure. NEP89 quenched the two films, and PET-MAD relaxed them, and then, with every mass set to 25 u, melted the middle of the stack at 5000 K, held it at 3200 K for 4.5 ps, cooled it to 1400 K in 9 ps and then to 100 K, and relaxed it. r²SCAN at 500 eV (PAW, Γ point, dipole correction) then relaxed it for up to 12 steps, towards 0.12 eV/Å. Atoms tagged 0 stayed where the potentials put them, and those tagged 2 moved as one body. The undoped stacks' and crystalline oxides' values were calculated beforehand in the DFT code, with the same PAW files. A threshold shift is the vacuum step of a blank, which is the same stack with a layer of HfO₂, less this stack's.", "check_against_measurements": "This method missed its check: for six elements, differences between mean shifts were 0.32 V off, where 0.25 was allowed and predicting no change gives 0.44. That supports a large change's direction, and not its size. The other quantities are unchecked. No measured shift was compared for Ge. No measured shift was compared for Mo.", "limits": "There is no silicon channel, gate metal or fixed charge, and the layer was put at the interface by hand. The potentials have no explicit long-range electrostatics. PET-MAD's energies favour large dipoles more than r²SCAN's do, so it probably exaggerates differences between layers. The slab's free faces can set its gap. The melt's height is fixed by an assumed volume for each oxide, which the added thickness mostly repeats.", "note": "This is one small glass. Its step scatters from glass to glass by 0.6 to 1.2 V, depending on the layer, so only the mean of many is a prediction. A state's shares are as the DFT code divides it among the atoms, and another division would give other shares.", "zero_of_the_shifts": "The blank only adds HfO₂ to HfO₂, which should shift nothing, yet its vacuum step lies 0.26 ± 0.05 V from that of the stack with no layer, for an unknown cause. So the zero of these shifts is unsure by about that much, and those from the blank were mostly more negative than the measured ones. This layer's mean shift is negative from the blank and positive from the stack with no layer, so the calculation doesn't show which way it moves a threshold.", "threshold_shift_of_all_cells_V": {"mean": -0.179, "standard_error": 0.084, "cells": 123, "mean_from_the_stack_with_no_layer": 0.086}, "r2SCAN": {"vacuum_step_hafnia_less_silica_eV": -0.675, "slab_gap_eV": 1.835, "highest_filled_state_shares": {"O": 0.95, "Si": 0.0, "Hf": 0.05, "Mo": 0.0, "Ge": 0.0}, "lowest_empty_state_shares": {"O": 0.37, "Si": 0.0, "Hf": 0.02, "Mo": 0.59, "Ge": 0.01}, "threshold_shift_V": -0.713, "largest_force_left_eV_per_angstrom": 0.096, "dopants": {"Ge": {"effective_coordination_number": 3.92, "oxygen_bond_angstrom": 1.764, "share_of_its_oxygens_on_Si": 0.0, "share_of_its_oxygens_on_Hf": 0.62}, "Mo": {"effective_coordination_number": 3.79, "oxygen_bond_angstrom": 1.78, "share_of_its_oxygens_on_Si": 0.09, "share_of_its_oxygens_on_Hf": 0.35}}, "Si_O_Si_bridges": 47, "oxygens_on_one_Si": 2, "O_O_bonds": 0}, "structure_from_the_learned_potentials": {"cell_angstrom": [10.5, 10.5, 30.0], "elements": "O O O Si O O Si Si O O O O O O Si O O Si Si O O O Si O O Si Si Si Si O O O Si Si O O O O O O O O O Si O Si O O O O O O Si Si Si O Si O Si O Si O O Si O Si Si O O O O O O O Hf O O O Hf O O O Hf O O O O Hf Hf Hf O Hf Hf Hf O Hf Hf O Hf O Hf Hf O O O Hf Hf O O O O O Hf O O O Hf O O O Hf Hf O Hf O Hf Hf O O O O O O O O O Hf O O O O O O O O O O O O O O O Mo O O O O O O O Mo Mo O O O O Mo O O Ge Mo Mo Ge O", "tags": "001010111011001110000110000011110101011110001100110011000111111100001100212122211211121222112121112111212212211112122212222121111112221122221212111111111111111111111111111111", "positions_angstrom": [[1.993, 1.491, 8.669], [4.124, 2.274, 7.272], [2.339, 8.914, 12.056], [9.264, 4.665, 5.748], [8.768, 9.14, 10.091], [5.684, 2.677, 5.241], [4.669, 9.855, 9.293], [3.694, 3.852, 11.042], [7.952, 1.058, 9.876], [8.797, 4.752, 7.302], [7.965, 7.919, 12.499], [0.884, 5.735, 9.493], [2.145, 7.383, 7.732], [10.11, 0.345, 8.424], [6.374, 5.198, 10.414], [10.28, 9.053, 12.181], [3.543, 3.539, 9.474], [0.971, 0.713, 7.662], [4.201, 2.12, 5.666], [4.209, 0.537, 5.304], [8.827, 8.846, 5.757], [3.64, 2.482, 11.897], [8.66, 10.38, 9.025], [0.707, 1.694, 6.379], [6.186, 9.282, 5.737], [2.077, 8.446, 6.499], [9.853, 7.606, 6.067], [4.667, 9.713, 6.125], [4.53, 1.165, 11.615], [4.844, 8.008, 12.199], [7.775, 5.034, 11.2], [6.576, 4.556, 8.934], [0.854, 7.152, 8.697], [8.897, 3.867, 11.056], [7.365, 2.613, 7.371], [5.129, 4.572, 11.227], [4.688, 10.034, 7.713], [3.944, 8.429, 9.724], [0.854, 6.714, 11.958], [0.908, 8.29, 9.87], [9.373, 8.908, 17.604], [10.065, 7.369, 7.694], [2.804, 2.816, 5.093], [7.881, 3.848, 8.289], [4.156, 0.656, 10.102], [7.625, 1.302, 11.442], [1.689, 9.894, 7.104], [1.978, 3.761, 7.37], [10.366, 4.333, 11.505], [6.082, 6.757, 10.194], [3.549, 8.567, 5.824], [7.71, 10.076, 7.761], [3.726, 9.002, 12.856], [1.022, 5.37, 11.086], [2.926, 2.761, 8.239], [8.186, 3.61, 5.074], [1.425, 3.113, 5.985], [6.044, 9.401, 10.126], [8.734, 9.138, 11.725], [8.068, 10.5, 12.283], [5.265, 8.034, 10.639], [8.464, 2.589, 11.938], [6.07, 1.618, 11.668], [0.996, 8.256, 11.492], [9.304, 6.249, 5.331], [7.235, 2.443, 5.749], [7.643, 9.903, 6.15], [7.726, 0.898, 5.458], [8.91, 3.474, 9.481], [2.47, 4.787, 11.478], [0.268, 4.088, 5.414], [0.856, 7.983, 5.516], [8.312, 4.846, 24.873], [9.62, 8.182, 20.911], [1.768, 3.093, 24.497], [9.493, 4.894, 21.155], [8.31, 1.347, 24.869], [0.296, 10.094, 23.112], [9.683, 8.343, 23.398], [1.626, 1.285, 21.068], [8.981, 3.541, 18.932], [0.294, 3.095, 23.11], [5.555, 8.456, 19.764], [5.063, 3.174, 15.264], [9.508, 6.508, 18.884], [3.019, 10.101, 22.914], [4.112, 8.338, 21.308], [1.768, 10.094, 24.499], [1.769, 6.593, 24.493], [7.019, 6.594, 24.501], [8.391, 5.197, 16.771], [2.696, 3.03, 20.831], [4.435, 8.346, 23.395], [0.094, 1.327, 19.603], [3.063, 8.346, 24.865], [0.262, 8.223, 19.222], [8.141, 6.814, 20.708], [6.426, 2.659, 20.105], [7.015, 3.093, 24.498], [3.62, 10.27, 16.772], [8.13, 3.268, 20.855], [0.252, 4.864, 19.399], [0.62, 1.345, 24.925], [0.264, 1.104, 12.882], [3.063, 4.843, 24.863], [9.682, 1.344, 23.398], [2.621, 9.985, 20.833], [5.871, 8.348, 24.926], [5.544, 3.093, 23.107], [2.782, 2.475, 16.674], [9.403, 1.714, 21.173], [5.294, 1.568, 17.48], [5.209, 1.122, 19.538], [3.021, 6.596, 22.909], [4.18, 4.713, 21.29], [5.547, 6.596, 23.111], [4.43, 1.343, 23.398], [0.622, 4.847, 24.923], [9.482, 7.157, 15.11], [8.27, 10.094, 22.914], [7.018, 10.094, 24.497], [9.68, 4.844, 23.398], [8.313, 8.344, 24.871], [5.336, 4.648, 19.601], [0.622, 8.341, 24.924], [2.954, 6.562, 20.809], [8.274, 7.168, 17.21], [0.224, 1.484, 17.444], [1.695, 8.136, 20.738], [1.626, 10.306, 14.972], [6.708, 7.978, 21.234], [8.269, 6.594, 22.915], [0.297, 6.594, 23.104], [5.87, 4.844, 24.922], [4.138, 1.345, 21.258], [1.69, 4.926, 20.863], [4.434, 4.844, 23.393], [5.869, 1.344, 24.924], [3.016, 3.09, 22.91], [3.061, 1.346, 24.873], [3.972, 3.084, 19.223], [8.266, 3.098, 22.913], [6.952, 7.454, 15.561], [5.549, 10.095, 23.105], [8.082, 2.143, 16.681], [7.073, 10.073, 16.877], [6.994, 5.074, 20.582], [6.16, 4.047, 17.738], [1.457, 8.4, 17.092], [7.757, 5.365, 13.856], [1.897, 6.118, 15.515], [7.018, 7.325, 18.728], [2.746, 9.074, 16.034], [1.152, 3.022, 19.381], [3.539, 8.565, 14.391], [4.455, 6.503, 19.434], [8.745, 0.621, 18.829], [0.845, 4.535, 17.352], [1.636, 6.483, 18.818], [4.238, 0.034, 12.726], [8.573, 0.287, 17.113], [8.019, 6.993, 14.172], [3.72, 4.864, 17.26], [0.604, 2.684, 15.103], [3.918, 9.962, 19.349], [9.327, 0.211, 15.234], [0.318, 0.963, 14.542], [6.461, 10.195, 19.69], [3.772, 7.538, 16.821], [7.923, 3.7, 17.456], [4.529, 3.027, 16.843], [2.552, 6.207, 17.056], [1.067, 2.887, 16.85], [0.985, 10.079, 19.372]]}, "structure_after_r2SCAN": {"cell_angstrom": [10.5, 10.5, 30.0], "elements": "O O O Si O O Si Si O O O O O O Si O O Si Si O O O Si O O Si Si Si Si O O O Si Si O O O O O O O O O Si O Si O O O O O O Si Si Si O Si O Si O Si O O Si O Si Si O O O O O O O Hf O O O Hf O O O Hf O O O O Hf Hf Hf O Hf Hf Hf O Hf Hf O Hf O Hf Hf O O O Hf Hf O O O O O Hf O O O Hf O O O Hf Hf O Hf O Hf Hf O O O O O O O O O Hf O O O O O O O O O O O O O O O Mo O O O O O O O Mo Mo O O O O Mo O O Ge Mo Mo Ge O", "tags": "001010111011001110000110000011110101011110001100110011000111111100001100212122211211121222112121112111212212211112122212222121111112221122221212111111111111111111111111111111", "positions_angstrom": [[1.993, 1.491, 8.669], [4.124, 2.274, 7.272], [2.433, 8.807, 12.106], [9.264, 4.665, 5.748], [8.797, 9.15, 10.081], [5.684, 2.677, 5.241], [4.686, 9.888, 9.29], [3.672, 3.914, 11.026], [7.977, 1.073, 9.873], [8.797, 4.752, 7.302], [8.164, 7.929, 12.482], [0.856, 5.745, 9.5], [2.145, 7.383, 7.732], [10.11, 0.345, 8.424], [6.372, 5.237, 10.393], [10.402, 9.218, 12.12], [3.52, 3.565, 9.468], [0.971, 0.713, 7.662], [4.201, 2.12, 5.666], [4.209, 0.537, 5.304], [8.827, 8.846, 5.757], [3.666, 2.541, 11.882], [8.664, 10.388, 9.02], [0.707, 1.694, 6.379], [6.186, 9.282, 5.737], [2.077, 8.446, 6.499], [9.853, 7.606, 6.067], [4.667, 9.713, 6.125], [4.549, 1.225, 11.566], [4.97, 8.061, 12.186], [7.732, 5.026, 11.232], [6.576, 4.567, 8.927], [0.854, 7.152, 8.697], [8.879, 3.884, 11.076], [7.365, 2.613, 7.371], [5.086, 4.673, 11.185], [4.688, 10.034, 7.713], [3.983, 8.459, 9.74], [0.771, 6.761, 11.953], [0.967, 8.298, 9.863], [9.767, 9.22, 17.489], [10.065, 7.369, 7.694], [2.804, 2.816, 5.093], [7.881, 3.848, 8.289], [4.176, 0.714, 10.056], [7.646, 1.318, 11.438], [1.689, 9.894, 7.104], [1.978, 3.761, 7.37], [10.344, 4.362, 11.516], [6.156, 6.808, 10.154], [3.549, 8.567, 5.824], [7.71, 10.076, 7.761], [3.837, 9.03, 12.849], [0.984, 5.407, 11.099], [2.926, 2.761, 8.239], [8.186, 3.61, 5.074], [1.425, 3.113, 5.985], [6.08, 9.459, 10.096], [8.837, 9.197, 11.71], [8.095, 10.515, 12.276], [5.337, 8.079, 10.615], [8.483, 2.595, 11.951], [6.092, 1.659, 11.629], [1.058, 8.289, 11.486], [9.304, 6.249, 5.331], [7.235, 2.443, 5.749], [7.643, 9.903, 6.15], [7.726, 0.898, 5.458], [8.894, 3.497, 9.498], [2.444, 4.841, 11.478], [0.268, 4.088, 5.414], [0.856, 7.983, 5.516], [8.802, 5.183, 24.772], [10.093, 8.505, 20.838], [2.258, 3.431, 24.396], [9.987, 5.215, 21.05], [8.8, 1.684, 24.768], [0.786, 10.432, 23.011], [10.173, 8.681, 23.297], [2.108, 1.628, 20.97], [9.498, 3.798, 18.851], [0.784, 3.433, 23.009], [6.044, 8.792, 19.648], [5.71, 3.424, 15.111], [9.973, 6.846, 18.806], [3.509, 10.438, 22.813], [4.597, 8.676, 21.193], [2.258, 10.432, 24.398], [2.259, 6.93, 24.392], [7.509, 6.931, 24.4], [8.982, 5.449, 16.733], [3.193, 3.36, 20.732], [4.925, 8.683, 23.294], [0.564, 1.687, 19.504], [3.553, 8.684, 24.764], [0.734, 8.559, 19.163], [8.621, 7.131, 20.629], [6.902, 2.981, 20.0], [7.505, 3.431, 24.397], [3.936, 10.702, 16.649], [8.604, 3.589, 20.768], [0.748, 5.191, 19.312], [1.11, 1.682, 24.824], [0.498, 1.393, 12.747], [3.553, 5.181, 24.762], [10.172, 1.682, 23.297], [3.091, 10.331, 20.739], [6.361, 8.685, 24.825], [6.034, 3.43, 23.006], [3.334, 2.854, 16.408], [9.879, 2.039, 21.075], [5.782, 1.86, 17.351], [5.678, 1.453, 19.418], [3.511, 6.933, 22.808], [4.686, 5.046, 21.177], [6.037, 6.933, 23.01], [4.92, 1.681, 23.297], [1.112, 5.184, 24.822], [9.856, 7.526, 15.07], [8.76, 10.432, 22.813], [7.508, 10.432, 24.396], [10.17, 5.182, 23.297], [8.803, 8.682, 24.77], [5.822, 4.965, 19.477], [1.112, 8.679, 24.823], [3.469, 6.902, 20.719], [8.739, 7.416, 17.121], [0.809, 1.807, 17.35], [2.184, 8.451, 20.616], [2.028, 10.644, 14.752], [7.179, 8.289, 21.113], [8.759, 6.932, 22.814], [0.787, 6.931, 23.003], [6.36, 5.182, 24.821], [4.616, 1.687, 21.148], [2.188, 5.295, 20.743], [4.924, 5.181, 23.292], [6.359, 1.681, 24.823], [3.506, 3.427, 22.809], [3.551, 1.683, 24.772], [4.447, 3.422, 19.092], [8.756, 3.435, 22.812], [7.309, 7.388, 15.505], [6.039, 10.433, 23.004], [8.599, 2.412, 16.565], [7.468, 10.354, 16.785], [7.492, 5.394, 20.438], [6.691, 4.331, 17.621], [1.746, 8.966, 17.059], [8.498, 5.394, 13.851], [2.352, 6.482, 15.467], [7.461, 7.647, 18.592], [3.04, 9.47, 15.986], [1.636, 3.372, 19.331], [3.77, 8.693, 14.414], [4.919, 6.808, 19.3], [9.213, 0.951, 18.708], [1.459, 4.819, 17.269], [2.093, 6.835, 18.655], [4.253, 0.08, 12.65], [8.993, 0.513, 17.025], [8.442, 7.05, 14.148], [4.335, 5.188, 17.055], [1.038, 2.993, 14.969], [4.373, 10.312, 19.236], [9.748, 0.497, 15.153], [0.682, 1.285, 14.403], [6.933, 10.53, 19.587], [4.052, 7.942, 16.88], [8.453, 3.944, 17.365], [5.102, 3.332, 16.664], [3.061, 6.444, 16.984], [1.618, 3.183, 16.686], [1.407, 10.413, 19.344]]}, "run_times": ["melt and quench of 2 cells with the learned potential PET-MAD, 64 runs (174 atoms): 3,781 to 7,024 s each on 4 vCPUs (AMD EPYC, Intel Xeon).", "r²SCAN relaxation, 128 runs (174 atoms): 132 to 1,080 s each on 16 vCPUs (AMD EPYC, Intel Xeon).", "HSE06 single point, 3 runs (174 atoms): 662 to 1,084 s each on 16 vCPUs (AMD EPYC, Intel Xeon)."]}